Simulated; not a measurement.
{"formula": "Ta2Ru3In", "space_group": "P4/mmm", "property": "Bader charges", "method": {"name": "r²SCAN, with Bader's analysis of the density", "program": "our DFT code", "known_error": "In our tests on over 100 crystals, our DFT code's and VASP's mean charges of an element differed by 0.01 e in the median, and by about 0.3 e at most, in perchlorates, where our DFT code's match a calculation with all the electrons."}, "notes": ["Sites are numbered by element in the order of the structure's list, and are given only where an element's atoms differ by 0.05 e or more.", "A Bader charge is not an oxidation state: in a salt it's usually smaller, and in an alloy it also counts how the atoms share the space.", "Our own script averages the atoms' charges, and gives any maximum of the density on a bond between two like atoms of a non-metal or metalloid to those atoms.", "Electrons between the atoms, as in an electride, count as an atom's unless the density has a maximum there.", "The values leave out spin–orbit coupling.", "The remaining notes are on the crystal's structure and ground state.", "The magnetic orders were compared without spin–orbit coupling, which is strong on Ru, and can change which is lowest."], "caution": "The crystal's structure or ground state is in some doubt; see the notes after the results.", "structure": {"cell": {"a": 3.179, "c": 9.483}, "sites": [["Ta", "2g", 0, 0, 0.1655], ["Ru", "1c", 0.5, 0.5, 0], ["Ru", "2h", 0.5, 0.5, 0.3189], ["In", "1b", 0, 0, 0.5]], "relaxed_in": "r²SCAN", "starting_structure": "a calculated one from the Alexandria database"}, "values": {"mean_charges_e": {"Ta": 1.31, "Ru": -1.03, "In": 0.47}, "charges_of_unlike_sites_e": {"Ru1": -1.13, "Ru2": -0.98}, "mean_basin_volumes_Å3": {"Ta": 13.1, "Ru": 18.0, "In": 15.7}}, "ground_state": {"method": "r²SCAN", "program": "our DFT code", "energy_above_hull_meV_per_atom": 33, "magnetic_order": "ferromagnetic", "kind_of_order_is_decided_in_this_method": false}, "notes_on_the_results": {"notes": ["The remaining notes are on the crystal's structure and ground state.", "The magnetic order is undecided, since the lowest states are too close to rank with confidence. DFT often gives a metal weak moments that the real one lacks, so this one's may not be real."]}, "run_times": {"this_property": ["Our DFT code, r²SCAN single point with Bader charges (6 atoms, 968 k-points, spin-polarised): 50 s on 4 vCPUs (AMD EPYC)."]}}